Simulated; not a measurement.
{"formula": "MgSnAsP", "space_group": "I2_12_12_1", "property": "point defect", "of": {"defect": "interstitial H"}, "method": {"name": "HSE06 supercell at one k-point, with the atoms held where r²SCAN+rVV10 left them after a search in PBEsol, and corrected for its size", "program": "VASP 6.6.1, with our DFT code for the band gap and the permittivities, and pydefect 0.10.1 for the correction", "known_error": "Hydrogen's levels were 0.09 eV from measured ones on average in eight semiconductors."}, "notes": ["Charges from +1 to −1 were calculated, in a supercell of 48 atoms whose images lie 11.1 Å apart. There, at one mean-value k-point, away from Γ, VASP relaxed eleven defect structures with PBEsol, and then, with r²SCAN+rVV10, the best at each charge that the defect held. A relaxation stops, often at its first step in the second functional, once it is predicted to gain under 4 meV more in the first or 8 meV in the second, and that gain is counted. One that runs out of steps may have up to 50 meV left. The size correction (after Kumagai and Oba) uses a static permittivity of 10.9 to 11.8 by axis.", "Only its likeliest places were calculated, so a lower one may have been missed. Only the nearest neighbours are listed, so longer bonds may be left out.", "The remaining notes are on the crystal's structure and ground state.", "The gap in r²SCAN+rVV10 is typically 20 to 30% too narrow, by our tests."], "structure": {"cell": {"a": 5.934, "b": 6.011, "c": 11.674}, "sites": [["Mg", "4c", 0, 0.25, 0.1169], ["Sn", "4c", 0, 0.25, 0.6235], ["As", "4a", 0.7562, 0, 0.25], ["P", "4b", 0.25, 0.9916, 0]], "relaxed_in": "r²SCAN+rVV10", "starting_structure": "a calculated one from the Open Quantum Materials Database"}, "values": {"host_band_gap_eV": 1.71, "stable_charges": [1, -1], "transition_levels": [{"charges": "+1/-1", "above_valence_band_eV": 1.34, "below_conduction_band_eV": 0.37}]}, "ground_state": {"method": "r²SCAN+rVV10", "program": "our DFT code", "energy_above_hull_meV_per_atom": 3, "magnetic_order": "none"}, "notes_on_the_results": {"notes": ["VASP then ran HSE06 on three of the defect's structures and on the perfect cell, with the atoms held. Those are the states that were stable in r²SCAN or might become so, and the hybrid hasn't tested any other charge. The valence-band top is the perfect cell's highest level, moved by r²SCAN's step from its k-point to the true top, and the gap of 1.7 eV is HSE06's by our DFT code. These values leave out spin–orbit coupling, which narrows the ground state's gap by 0.04 eV.", "As the Fermi level rises through the gap, the defect's charge goes from +1 to −1. (+1/−1) lies 1.34 eV above the valence-band top and 0.37 eV below the conduction-band bottom. It takes more than one electron at once (negative U), and there the charge 0 lies 0.36 eV higher by a hydrogen-like estimate.", "Counting from the valence-band top, the study from r²SCAN+rVV10's energies, in the same gap, has (+1/−1) at 1.24 eV.", "At a charge of +1, it has 1 P at 1.40 Å. At a charge of −1, it has 1 Sn at 2.07 Å and 2 Mg at 2.12 Å."]}, "run_times": {"this_property": ["Our DFT code, r²SCAN single point, 2 runs (8 atoms): 4 s (48 k-points) and 14 s (200 k-points) on 4 vCPUs.", "Our DFT code, r²SCAN single point with band energies, 3 runs (8 atoms): from 5 s (5×5×5 k-mesh, bands at 4 k-points) to 22 s (48 k-points, bands at 76 k-points) on 4 vCPUs, summing to 41 s.", "Our DFT code, HSE06 single point with band energies (8 atoms, 75 k-points, bands at 3 k-points): 69 s on 16 vCPUs (AMD EPYC).", "Our DFT code, r²SCAN DFPT Γ-point phonons, permittivity and Born charges with their ground state (8 atoms, 135 k-points, 540-point k-mesh for the density and further k-points of its own for the field's response): 82 s on 16 vCPUs (AMD EPYC).", "pydefect, finite-size charge corrections, 16 runs: 2 to 3 s each on 4 vCPUs, summing to 39 s.", "Its runs, timed or not, include those on the perfect crystal, and the semilocal search for the defect's structures."]}}